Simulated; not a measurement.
{"formula": "LiSeH·H2O", "space_group": "C2/m", "property": "spin–orbit splittings at the band edges", "method": {"name": "r²SCAN with spin–orbit coupling", "program": "dft", "known_error": "In our tests on 11 semiconductors with no atom heavier than tellurium, r²SCAN's split-off energies were typically 5% under the measured ones (in Carrier and Wei, arXiv:cond-mat/0403409), while its gaps are usually too narrow, and its spin splittings have had only one test against measurement (Sakano et al., arXiv:1205.3005)."}, "notes": ["The bands, and so the gap, were made self-consistent with spin–orbit coupling, with no atom moved.", "The crystal has an inversion, which with time reversal keeps every level twofold, so no band's spins are split.", "The remaining notes are on the crystal's structure and ground state.", "The gap in r²SCAN+rVV10 is typically 20 to 30% too narrow, by our tests."], "values": {"r²SCAN_gap_without_the_coupling_eV": 4.01, "r²SCAN_gap_with_the_coupling_eV": 3.98, "valence_top_at": "Γ", "conduction_bottom_at": "Γ", "valence_spin_splitting_meV": 0, "valence_spin_splitting_coefficient_α_eV_Å": 0, "conduction_spin_splitting_meV": 0, "conduction_spin_splitting_coefficient_α_eV_Å": 0}, "structure": {"cell": {"a": 9.033, "b": 9.227, "c": 3.718, "beta": 103.25}, "sites": [["Li", "4g", 0, 0.1687, 0], ["O", "4h", 0, 0.263, 0.5], ["H", "4i", 0.2906, 0, 0.8236], ["H", "8j", 0.0877, 0.3297, 0.5735], ["Se", "4i", 0.2357, 0, 0.1668]], "relaxed_in": "r²SCAN+rVV10", "starting_structure": "a calculated one, made by putting other elements into a structure from the Materials Project or the Crystallography Open Database and relaxing it with the learned potential PET-OMat"}, "ground_state": {"method": "r²SCAN+rVV10", "program": "dft", "energy_above_hull_meV_per_atom": 0, "magnetic_order": "none"}, "notes_on_the_results": {"notes": ["Without the coupling, neither edge is a threefold level that lies clear of the other bands, so no split-off energy is given."]}, "run_times": {"this_property": ["r²SCAN single point, 2 runs (12 atoms): 8 s (75 k-points) and 19 s (256 k-points) on 4 vCPUs (Intel Xeon).", "r²SCAN single point with band energies (12 atoms, 75 k-points, bands at 123 k-points): 10 s on 16 vCPUs (Intel Xeon).", "r²SCAN single point with band energies (12 atoms, 75 k-points, bands at 5 k-points): 7 s on 4 vCPUs (Intel Xeon).", "r²SCAN+SOC single point with band energies (12 atoms, 75 k-points, with a search for the band edges over many further k-points): 9 s on 16 vCPUs (Intel Xeon).", "Together these used 7.3 vCPU-minutes."]}}